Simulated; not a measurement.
{"formula": "C14H14CoN2O8", "space_group": "P-1", "property": "surface energy and band edges", "of": {"face": "(0 0 1)", "terminations": ["half a plane of O, with H at 0.36 Å and Co at 0.51 Å beneath it as cut", "half a plane of O, with H at 0.43 Å beneath it as cut"]}, "method": {"name": "r²SCAN+rVV10 on a slab, with HSE06 for the band edges that are marked so", "program": "dft", "known_error": "Magnets with a gap are untested, and on ten faces of other crystals ionisation energies were on average 0.8 eV too low in r²SCAN and 0.4 eV off in HSE06, and up to 1.7 and 1.1 too low."}, "notes": ["The slab was started in the crystal's magnetic order, and no other was tried at the face.", "Layers, chains or molecules can stay where the learned potential left them, with forces under the limit, so the outer atoms' moves are unsure.", "The moments are sizes, for each element's outermost atoms, however deep those lie. Each is within a sphere whose radius is about 0.4 of its atom's shortest bond, so a change in that bond at the face changes the value by that alone.", "The cut leaves half of one plane on each side, and a face that ends in a whole plane can have very different values.", "The cut breaks 5.7 Co–O (2.06 to 2.07 Å) and 2.8 H–O (1.00 Å) bonds per nm², besides 2.8 H···O (1.72 Å) hydrogen bonds, for the two new faces together.", "The slab's two sides differ, so its energy and stress are their means, and any pair of numbers is in the order of the terminations.", "The slab's atoms weren't shaken in DFT, so any distortion that orders the orbitals at the face may have been missed. In our tests with a U on six faces whose ions have a choice of orbitals, shaking lowered two surface energies, by 12 and 23%.", "The slab is bare and stoichiometric. A learned potential (PET-OMat) chose its cut and starting positions, from which r²SCAN+rVV10 relaxed it, with its middle held. A reconstruction may have been missed.", "The remaining notes are on the crystal's structure and ground state.", "Without a U, the gap in r²SCAN+rVV10 of a compound with moments on an open d shell can be several times too narrow.", "r²SCAN+rVV10 can choose the wrong magnetic order, or give one to a crystal that really has none."], "caution": "Some of these results are doubtful; see the notes after them.", "values": {"mean_surface_energy_J_per_m2": 0.59, "ionisation_energy_eV": [4.56, 6.22], "electron_affinity_eV": [3.63, 5.29], "ionisation_energy_hse06_eV": [6.07, 7.66], "electron_affinity_hse06_eV": [3.54, 5.12], "mean_tensile_surface_stress_averaged_over_directions_N_per_m": 0.0, "outer_atoms_move_out_from_slab_middle_A": [{"O": 0.27}, {"O": {"least": -0.21, "greatest": 0.24}}], "moment_within_spheres_of_topmost_atoms_μB": [{"Co": 2.37}, {"Co": 2.56}], "their_moment_within_spheres_in_the_crystal_μB": [{"Co": 2.56}, {"Co": 2.56}]}, "structure": {"cell": {"a": 5.237, "b": 6.962, "c": 9.707, "alpha": 88.4, "beta": 83.15, "gamma": 75.44}, "sites": [["N", "2i", 0.1347, 0.3206, 0.8308], ["H", "2i", 0.2468, 0.5357, 0.0933], ["H", "2i", 0.2788, 0.0094, 0.4349], ["H", "2i", 0.3565, 0.3908, 0.3224], ["H", "2i", 0.3803, 0.8152, 0.8454], ["H", "2i", 0.446, 0.3125, 0.5113], ["H", "2i", 0.5177, 0.1861, 0.7498], ["H", "2i", 0.4761, 0.197, 0.0152], ["Co", "1a", 0, 0, 0], ["C", "2i", 0.0316, 0.4681, 0.5699], ["C", "2i", 0.0552, 0.9374, 0.691], ["C", "2i", 0.0677, 0.0183, 0.4405], ["C", "2i", 0.1058, 0.5592, 0.1856], ["C", "2i", 0.1599, 0.4845, 0.3143], ["C", "2i", 0.2843, 0.3548, 0.5942], ["C", "2i", 0.3318, 0.2823, 0.7244], ["O", "2i", 0.1033, 0.0117, 0.1988], ["O", "2i", 0.1749, 0.2317, 0.9515], ["O", "2i", 0.3009, 0.8609, 0.6857], ["O", "2i", 0.3609, 0.7941, 0.9475]], "relaxed_in": "r²SCAN+rVV10", "starting_structure": "a measured one from the Crystallography Open Database", "slab": {"atoms": 234, "thickness_A": 28.9, "surface_cell": {"a": 6.96, "b": 10.47, "gamma": 75.4}}}, "ground_state": {"method": "r²SCAN+rVV10", "program": "dft", "energy_above_hull_meV_per_atom": 268, "magnetic_order": "antiferromagnetic"}, "notes_on_the_results": {"notes": ["Relaxing forms new H–O bonds of 0.98 Å in place of severed ones.", "It moves H atoms by up to 2.7 Å, so the values are of a face that has rearranged, and may no longer end as it was cut.", "The remaining notes are on the crystal's structure and ground state.", "Its volume ends 6% smaller than in the measured structure from which it began. The calculation leaves out thermal and zero-point expansion."]}, "run_times": {"this_property": ["The learned potential PET-OMat, first guess at the structure, which DFT may not use (78 atoms): 32 s on 4 vCPUs (AMD EPYC).", "The learned potential PET-OMat, screening and relaxations of candidate slabs, 8 runs: from 7 s (at most 96 atoms) to 18 min (at most 200 atoms, 5 faces) on 16 vCPUs (AMD EPYC), summing to 43 min.", "r²SCAN+rVV10 single point, 16 runs (spin-polarised): from 44 s (78 atoms, 63 k-points) to 17 min (234 atoms, 15 k-points, cell with vacuum) on 16 vCPUs (AMD EPYC), summing to 97 min.", "r²SCAN+rVV10 single point, 3 runs (234 atoms, spin-polarised, cell with vacuum): from 16 min to 22 min (both of those: 40 k-points) on 32 vCPUs, summing to 56 min.", "r²SCAN+rVV10 relaxation in a fixed cell, 2 runs (12 k-points, spin-polarised, cell with vacuum): 7.0 min (156 atoms, 13 steps) and 11 min (234 atoms, 8 steps) on 16 vCPUs (AMD EPYC).", "r²SCAN+rVV10 single point with band energies, 3 runs (spin-polarised): from 20 s (78 atoms, 12 k-points, bands at 1 k-point) to 12 min (234 atoms, 15 k-points, bands at 17 k-points, cell with vacuum) on 16 vCPUs (AMD EPYC), summing to 13 min.", "HSE06 single point with band energies (78 atoms, 12 k-points, bands at 2 k-points, spin-polarised): 2.4 min on 32 vCPUs (AMD EPYC).", "HSE06 single point (156 atoms, 6 k-points, spin-polarised, cell with vacuum): 16 min on 16 vCPUs (AMD EPYC).", "Together these used 81 vCPU-hours.", "These runs were for 5 cuts of its faces together."]}}